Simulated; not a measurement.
{"formula": "Cu2ZnAl", "space_group": "P4/mmm", "property": "optical response and colour of a metal", "method": {"name": "r²SCAN", "program": "dft", "known_error": "In our tests on 21 metals, its reflectance near 633 nm missed the measured one by 4 percentage points in the median, but by 19 to 28 in copper, TiN and AuAl₂, and in an earlier test by 38 in VN."}, "notes": ["The spectrum is that of independent particles, without local fields or spin–orbit coupling. The free electrons' damping isn't calculated, but taken as 0.1 eV. The transitions between bands are smeared by 0.1 eV, and their lifetimes, which would smooth peaks and dips, are left out.", "A reflectance is a flat surface's at normal incidence, and the colour is that of its mirror reflection in daylight. They and ε are means over polarisations. The film is free-standing and has that mean ε, and the sunlight is AM1.5G. The sphere is far smaller than the wavelength, and a value for a range is a mean over photon energy.", "r²SCAN puts the filled d bands of Cu too high, so any transitions from them begin too low, in a true metal by some tenths of an eV.", "The lowest plasmon is taken as the first energy at which ε₁ rises through zero with an ε₂ under 2, or under 5 if that zero is sharp. The strongest peak of energy loss can lie far higher. Over 8 eV ε₁ often grazes zero, so the plasmon can be many eV wide, and another zero could have counted. Its energy hasn't been tested against measurement."], "values": {"unscreened_plasma_energy_of_free_electrons_eV": 8.15, "polarisation_of_plasmon_and_onset": "none, as they are those of the mean ε", "lowest_plasmon_eV": 15.61, "interband_onset_eV": null, "reflectance_percent": {"450 nm": 64, "550 nm": 61, "633 nm": 56, "650 nm": 55}, "permittivity_at_633_nm": {"ε1": 3.7, "ε2": 27}, "interband_ε2": {"0.5 eV": 28, "0.75 eV": 15, "1 eV": 3.9, "1.25 eV": 1.8, "1.5 eV": 2.8, "2 eV": 27, "3 eV": 18, "5 eV": 5.4}, "colour_CIELAB": {"L*": 82, "a*": -2, "b*": -3, "C*": 4}, "sunlight_absorbed_by_an_opaque_piece_percent": 30, "daylight_through_a_10_nm_film_percent": 15, "width_of_hyperbolic_range_eV": 0.0, "absorption_of_a_small_sphere_in_water_um2_per_um3": {"400 to 700 nm": 11, "700 to 1350 nm": 6.9}, "mean_interband_ε2_from_800_to_2500_nm": 8.7}, "structure": {"cell": {"a": 4.135, "c": 2.956}, "sites": [["Cu", "2e", 0, 0.5, 0.5], ["Zn", "1a", 0, 0, 0], ["Al", "1c", 0.5, 0.5, 0]], "relaxed_in": "r²SCAN", "starting_structure": "a calculated one from the Alexandria database"}, "ground_state": {"method": "r²SCAN", "program": "dft", "energy_above_hull_meV_per_atom": 10, "magnetic_order": "none"}, "notes_on_the_results": {"notes": ["The free electrons' plasma energy is 8.15 eV (8.2 across c and 8.1 along c). The mean ε₁ first rises through zero at 1.57 eV, but with an ε₂ of 6.7 that is too damped to count as a plasmon. The lowest zero that is sharp, or has little loss, is the plasmon at 15.61 eV.", "Up to 8 eV, the mean ε₂ of the transitions between bands has a local peak of 27 at 2.2 eV. It is already over 1 at 0.3 eV, the lowest energy that is looked at, so no onset is given. A clear window, in which it stays under 1 just above the plasmon, is looked for only where the plasmon lies under 5 eV.", "Between 0.5 and 5 eV, a small sphere of it in water absorbs with its most prominent peak at 1.52 eV, where its cross-section for each volume is 32 μm² per μm³ and ε is −3.6 + 4.7i for the polarisation that absorbs most. By 5 eV that cross-section has risen further, to 97. The sphere's plasmon needs ε₁ near −3.5 and a small ε₂.", "From 2.06 eV to 2.11 eV, ε₁ is negative for one polarisation and positive for another. But to count as hyperbolic it has to be larger in size than ε₂ in both, and no such range is 0.05 eV wide. Within that stretch it comes nearest at 2.08 eV, where ε is 0.93 + 28i across c and −0.81 + 29i along c.", "The remaining notes are on the crystal's structure and ground state.", "The crystal's relaxation began in space group Cmmm with 4 atoms in the primitive cell, and ended within 0.03 Å of the higher symmetry of space group P4/mmm."]}, "run_times": {"this_property": ["r²SCAN single point with independent-particle optics (4 atoms, 1,152 k-points, 17 empty bands, k·p interpolation between the k-points): 24 min on 4 vCPUs (Intel Xeon)."]}}